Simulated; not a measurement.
{"material": "A free film of rutile (P4₂/mnm) TiO2 with (100) faces, 6 layers of cations thick, in a 2×2 cell, at its crystal's own lattice, with 1 × (H2O taken up) on each face of the cell", "series": ["A free film of rutile (P4₂/mnm) TiO2 with (100) faces, 6 layers of cations thick, in a 2×2 cell, at its crystal's own lattice, with n × (H2O taken up) on each face of the cell. What changes is the number n.", "A free film of rutile (P4₂/mnm) TiO2 with (100) faces, 6 layers of cations thick, in a 2×2 cell, at its crystal's own lattice, with both faces ended alike. What changes is the ending."], "method": "Plane-wave PAW DFT in VASP 6.6.1, with static nuclei and a 600 eV cutoff, on a neutral periodic film of Ti24O50H4 with 14 Å of vacuum and a dipole correction. It was cut from the crystal's r²SCAN+rVV10 structure (indexed on a cell of 4.584, 4.584 and 2.951 Å at 90.0°, 90.0° and 90.0°), with a face of 5.901 × 9.168 Å at 90.0°. Energies are on a 2×1 k-mesh that is shifted off Γ. Levels are on a 2×2 one with Γ, which can miss a band's edge, and so are HSE06's energies, as differences from r²SCAN+rVV10's. One-shot HSE06 is HSE06's energy and levels on r²SCAN+rVV10's orbitals, without self-consistency. There is no vibrational energy, substrate or electrode. The learned potential PET-MAD, with an electrostatic term of ours, relaxed 453 arrangements of a face on 1 cut of the crystal, with the inside held, and then 48 whole films. With its steps, r²SCAN+rVV10 relaxed 6 structures, and this is the lowest that keeps the phase. The others ended +0.00, +0.28, +0.56, +0.75 and +0.79 eV from it. No larger cell was searched, and no other phase unless the film fell into it. Its cations were cut only as they can be in the face's smallest cell. Every atom was free, with no symmetry. The other functionals' values are single points on that structure and on its crystal's. By our own marks, a film keeps its phase if at most a twentieth of its middle layers' bonds break, as few are new, and as vectors they lie within 0.35 Å of the crystal's on average. A bond that moves by over 1.2 Å counts as broken.", "known_errors": ["r²SCAN+rVV10's adsorption energies of water, with no vibrations, against 10 heats measured on oxides' powders: 39% off on average (our mark is 25%), and 10 are too large in size; the changes between them are 59% off (mark 50%), and 26 of 33 go the right way. This missed our marks.", "r²SCAN+rVV10's adsorption energies of water and ammonia, with no vibrations, against 6 from thermal desorption off single faces of TiO2 and MgO: 24% off on average (our mark is 25%), and 5 are too large in size; the changes between them are 40% off (mark 50%), and 6 of 6 go the right way. This met our marks.", "r²SCAN+rVV10's surface energies with water, against 7 measured on powders: 62% off on average (our mark is 25%), and 0 are too large in size; the changes between them are 92% off (mark 50%), and 13 of 17 go the right way. This missed our marks.", "The crystals' ionisation energies in HSE06, one-shot or self-consistent, against 9 from photoemission on oxides and GaN: 7% off on average (our mark is 10%), and 3 are too large in size; the changes between them are 71% off (mark 50%), and 24 of 27 go the right way. This missed our marks.", "A search with twice the effort, from another seed, found a lower form, by over 0.02 J/m², in 3 of 34 films with an ending or moved ions that keep their phase. The largest gain was 0.09 J/m², or 8% of their mean surface energy.", "The records give the forms so found, but a film with no such start may have missed as much.", "With hydrogen on the faces, the levels depend on which of several nearly tied arrangements is lowest. In 33 of our first 94 watered films with several forms, those within 0.1 eV of each other differed by over 0.5 eV in the vacuum's step, and by up to 1.9 eV, or 30% of an ionisation energy.", "In PBEsol, Quantum ESPRESSO's energies for each area differ from VASP's by 1.1% on average, in 82 of our bare films.", "On average over the 83 of our bare TiO2 films that had both, one-shot HSE06 differs from self-consistent HSE06 by 1.2% in the energy for each area, -0.04 eV (-0.4%) in the ionisation energy and +0.40 eV (+10.1%) in the gap.", "All these functionals put the anatase, brookite and α-PbO₂-type crystals under rutile, but calorimetry has the first two 27 and 7 meV per cation over it (Ranade et al., 2002), so comparisons of TiO2's phases are biased against rutile."], "thickness_at_the_crystal's_density_nm": 1.38, "r²SCAN+rVV10_phase": "Of the 72 bonds that its middle has as cut, it has broken 0, and it has made 0 new. As vectors they lie 0.09 Å from the crystal's. The coordination there is 5.8. So it keeps its phase.", "energies": {"about": "The film's energy over that of its crystal and the gases, for the area of its two faces, so it's their mean. The cell takes up 2 H2O, as free molecules at 0 K.", "surface_energy_J_per_m2": {"r²SCAN+rVV10": 0.774, "r²SCAN": 0.578, "PBEsol": 0.476, "LDA": 0.609, "one-shot HSE06": 0.476, "spread_as_percent_of_the_main_value": 39}, "the_compound's_usual_phase": "rutile (P4₂/mnm)", "the_film's_energy_over_that_phase's_crystal_and_the_gases_meV_per_cation": {"r²SCAN+rVV10": 217.7, "r²SCAN": 162.7, "PBEsol": 133.9, "LDA": 171.5, "one-shot HSE06": 134.0}, "coverage": "1.85 × (H2O taken up) per nm²", "energy_of_the_change_from_the_bare_film_eV": {"for": "each (H2O taken up)", "r²SCAN+rVV10": -1.317, "r²SCAN": -1.155, "PBEsol": -1.139, "LDA": -1.565, "one-shot HSE06": -0.93, "methods_agree_on_the_sign": "yes"}}, "r²SCAN+rVV10_stress": {"about": "The film's stress beyond its crystal's, as the mean of its two faces. It's positive where a face would shrink, and x is along the cell's first axis.", "surface_stress_N_per_m": {"xx": 1.38, "yy": -1.02, "xy": 0.0}}, "levels_eV": {"the_top's_vacuum_over_the_bottom's": {"r²SCAN+rVV10": -0.01, "r²SCAN": -0.01, "PBEsol": -0.01, "LDA": -0.01}, "about_the_edges": "Against the vacuum beside each face. The film's own edges are its last filled and first empty levels, wherever in the film they lie. The crystal's edges are those of the bulk, placed by the mean potential at the middle layers' cations, so they leave out surface states and confinement.", "the_film's_own_edges": {"r²SCAN+rVV10": {"top": {"ionisation_energy": 7.59, "electron_affinity": 5.04}, "bottom": {"ionisation_energy": 7.59, "electron_affinity": 5.05}, "gap": 2.55}, "one-shot HSE06": {"top": {"ionisation_energy": 8.28, "electron_affinity": 4.13}, "bottom": {"ionisation_energy": 8.29, "electron_affinity": 4.14}, "gap": 4.15}}, "the_crystal's_edges": {"r²SCAN+rVV10": {"top": {"ionisation_energy": 7.39, "electron_affinity": 5.19}, "bottom": {"ionisation_energy": 7.4, "electron_affinity": 5.19}, "gap": 2.2}, "one-shot HSE06": {"top": {"ionisation_energy": 8.08, "electron_affinity": 4.26}, "bottom": {"ionisation_energy": 8.08, "electron_affinity": 4.27}, "gap": 3.81}}, "change_in_the_crystal's_ionisation_energy_from_the_bare_film_as_the_faces'_mean": {"r²SCAN+rVV10": -0.29, "one-shot HSE06": -0.29, "methods_agree_on_the_sign": "yes"}}, "r²SCAN+rVV10_structure": {"about": "Coordinations are Hoppe's effective ones, with their weighted bond lengths. An anion's charge is Bader's, with its hydrogens'. A face's anions are those down to 1.2 Å under its outer layer of cations.", "space_group_within_0.05_A": "P1", "its_cut_leaves_two_like_faces": true, "the_crystal": {"coordination": 6.0, "bond_A": 1.954, "bader_charge_e": 2.37, "anions": ["16 O on 3 cations at 1.95 Å, -1.18 e"]}, "layers_of_cations_from_the_top": {"coordination": [4.7, 5.7, 5.8, 5.8, 5.7, 4.7], "bond_A": [1.898, 1.94, 1.949, 1.949, 1.94, 1.898], "bader_charge_e": [2.29, 2.35, 2.36, 2.36, 2.35, 2.29]}, "spacings_between_them_A": [2.248, 2.336, 2.271, 2.336, 2.249], "their_changes_from_the_crystal's_percent": [-1.9, 1.9, -0.9, 1.9, -1.9], "each_face's_anions_and_any_foreign_ones_inside": {"top": ["4 O on 2 cations at 1.85 Å, -1.09 e", "4 O on 3 cations at 1.98 Å, -1.20 e", "1 OH2 on 1 cation at 2.14 Å, +0.04 e"], "bottom": ["4 O on 2 cations at 1.85 Å, -1.09 e", "4 O on 3 cations at 1.98 Å, -1.20 e", "1 OH2 on 1 cation at 2.14 Å, +0.04 e"]}, "cell_A": [[5.901, 0.0, 0.0], [0.0, 9.168, 0.0], [0.0, 0.0, 28.4]], "fractional_positions": {"O": "0.2500 0.4328 0.7540; 0.5043 0.1837 0.7349; 0.9963 0.1832 0.7349; 0.4982 0.6827 0.7344; 0.0018 0.6826 0.7344; 0.5009 0.8741 0.6742; 0.9992 0.8741 0.6741; 0.5068 0.3729 0.6726; 0.9934 0.3730 0.6726; 0.2502 0.1162 0.6529; 0.2502 0.6135 0.6520; 0.7499 0.6149 0.6518; 0.7501 0.1135 0.6516; 0.2500 0.9109 0.5914; 0.7499 0.9110 0.5913; 0.2500 0.4098 0.5907; 0.7500 0.4111 0.5900; 0.0005 0.6624 0.5716; 0.4996 0.6621 0.5716; 0.9998 0.1610 0.5714; 0.5003 0.1609 0.5714; 0.4995 0.3589 0.5094; 0.0005 0.3587 0.5093; 0.0002 0.8605 0.5093; 0.4999 0.8604 0.5092; 0.7506 0.6095 0.4909; 0.2495 0.6098 0.4908; 0.2498 0.1094 0.4903; 0.7503 0.1096 0.4902; 0.7497 0.4119 0.4287; 0.2503 0.4121 0.4286; 0.7505 0.9112 0.4281; 0.2496 0.9112 0.4281; 0.5001 0.6611 0.4096; 0.0001 0.6597 0.4089; 0.5001 0.1610 0.4089; 0.0000 0.1609 0.4088; 0.5002 0.3634 0.3484; 0.5001 0.8643 0.3479; 0.0001 0.8628 0.3476; 0.9999 0.3663 0.3471; 0.2572 0.6220 0.3269; 0.7429 0.6220 0.3269; 0.2509 0.1242 0.3262; 0.7492 0.1243 0.3261; 0.7520 0.9343 0.2655; 0.2483 0.9340 0.2655; 0.7463 0.4315 0.2648; 0.2538 0.4315 0.2648; 0.9999 0.6823 0.2460", "H": "0.3793 0.4995 0.7522; 0.1209 0.4997 0.7521; 0.8709 0.7492 0.2479; 0.1292 0.7490 0.2478", "Ti": "0.2501 0.2527 0.7063; 0.7500 0.7426 0.7003; 0.7505 0.2420 0.6998; 0.2500 0.7467 0.6990; 0.4944 0.0041 0.6230; 0.0030 0.0028 0.6226; 0.5003 0.4963 0.6217; 0.9998 0.4970 0.6215; 0.7488 0.7556 0.5413; 0.2511 0.7518 0.5398; 0.7500 0.2485 0.5394; 0.2502 0.2491 0.5391; 0.9984 0.5023 0.4610; 0.5009 0.5012 0.4606; 0.0002 0.9991 0.4598; 0.5004 0.0022 0.4584; 0.2461 0.2544 0.3779; 0.2504 0.7457 0.3777; 0.7499 0.7458 0.3776; 0.7545 0.2537 0.3776; 0.0004 0.9979 0.3010; 0.5000 0.4901 0.2998; 0.4999 0.9938 0.2997; 0.0000 0.5008 0.2935"}}, "run_times": ["a crystal's r²SCAN+rVV10 relaxation in VASP, with steps from PET-MAD (6 atoms): 218 s on 8 vCPUs (AMD EPYC).", "a search of the faces with the learned potential PET-MAD, 5 runs (18 to 78 atoms): 155 to 495 s each on 16 vCPUs (AMD EPYC, Intel Xeon).", "a film's r²SCAN+rVV10 relaxation in VASP, with steps from PET-MAD (18 atoms): 491 s on 8 vCPUs (Intel Xeon).", "a film's r²SCAN+rVV10 relaxation in VASP, with steps from PET-MAD, 16 runs (78 atoms): 1,497 to 2,765 s each on 16 vCPUs (AMD EPYC, Intel Xeon).", "relaxations with the learned potential PET-MAD (78 atoms): 57 s on 8 vCPUs (AMD EPYC).", "a film's single points in VASP, in r²SCAN+rVV10, r²SCAN, PBEsol and the LDA, with Bader's charges by critic2 (78 atoms): 3,054 s on 16 vCPUs (AMD EPYC).", "a film's one-shot HSE06 single point in VASP, after one in r²SCAN+rVV10 (78 atoms): 1,398 s on 32 vCPUs (Intel Xeon).", "a crystal's single points in VASP, in r²SCAN+rVV10, r²SCAN, PBEsol and the LDA, with Bader's charges by critic2, 3 runs (6 to 24 atoms): 78 to 435 s each on 8 vCPUs (AMD EPYC, Intel Xeon).", "a crystal's one-shot HSE06 single point in VASP, after one in r²SCAN+rVV10 (24 atoms): 330 s on 16 vCPUs (Intel Xeon).", "a crystal's one-shot HSE06 single point in VASP, after one in r²SCAN+rVV10, 2 runs (6 atoms): 182 to 351 s each on 8 vCPUs (AMD EPYC).", "a film's single points in VASP, in r²SCAN+rVV10, r²SCAN, PBEsol and the LDA, with Bader's charges by critic2 (18 atoms): 339 s on 8 vCPUs (AMD EPYC).", "a film's one-shot HSE06 single point in VASP, after one in r²SCAN+rVV10 (18 atoms): 301 s on 16 vCPUs (AMD EPYC).", "a film's HSE06 single point in VASP, after one in r²SCAN+rVV10 (18 atoms): 3,705 s on 32 vCPUs (AMD EPYC).", "a crystal's HSE06 single point in VASP, after one in r²SCAN+rVV10 (6 atoms): 1,736 s on 16 vCPUs (AMD EPYC).", "a molecule's r²SCAN+rVV10 relaxation in VASP, and its single points in the other functionals (3 atoms): 457 s on 16 vCPUs (AMD EPYC)."]}